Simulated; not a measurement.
{"material": "amorphous SiO₂/largely crystalline HfO₂ with an oxide layer of 75% La and 25% Ac", "family": "dipole layers between amorphous silica and largely crystalline hafnia", "design": {"dopant": "Ac", "codopant": "La", "share": 75}, "added_cations_1e14_per_cm2": {"Ac": 1.81, "La": 5.44}, "method": "Learned potentials made this structure. NEP89 quenched the two films, and PET-MAD relaxed them, and then, with every mass set to 25 u, melted the middle of the stack at 5000 K, held it at 3200 K for 4.5 ps, cooled it to 1400 K in 9 ps and then to 100 K, and relaxed it. r²SCAN at 500 eV (PAW, Γ point, dipole correction) then relaxed it for up to 12 steps, towards 0.12 eV/Å. Atoms tagged 0 stayed where the potentials put them, and those tagged 2 moved as one body. The undoped stacks' and crystalline oxides' values were calculated beforehand in the DFT code, with the same PAW files. A threshold shift is the vacuum step of a blank, which is the same stack with a layer of HfO₂, less this stack's.", "check_against_measurements": "This method missed its check: for six elements, differences between mean shifts were 0.32 V off, where 0.25 was allowed and predicting no change gives 0.44. That supports a large change's direction, and not its size. The other quantities are unchecked. No measured shift was compared for Ac.", "limits": "There is no silicon channel, gate metal or fixed charge, and the layer was put at the interface by hand. The potentials have no explicit long-range electrostatics. PET-MAD's energies favour large dipoles more than r²SCAN's do, so it probably exaggerates differences between layers. The slab's free faces can set its gap. The melt's height is fixed by an assumed volume for each oxide, which the added thickness mostly repeats.", "note": "This is one small glass. Its step scatters from glass to glass by 0.6 to 1.2 V, depending on the layer, so only the mean of many is a prediction. A state's shares are as the DFT code divides it among the atoms, and another division would give other shares.", "zero_of_the_shifts": "The blank only adds HfO₂ to HfO₂, which should shift nothing, yet its vacuum step lies 0.26 ± 0.05 V from that of the stack with no layer, for an unknown cause. So the zero of these shifts is unsure by about that much, and those from the blank were mostly more negative than the measured ones.", "threshold_shift_of_all_cells_V": {"mean": -0.598, "standard_error": 0.068, "cells": 128, "mean_from_the_stack_with_no_layer": -0.333}, "r2SCAN": {"vacuum_step_hafnia_less_silica_eV": -1.328, "slab_gap_eV": 4.24, "highest_filled_state_shares": {"Si": 0.01, "O": 0.93, "Hf": 0.02, "La": 0.01, "Ac": 0.03}, "lowest_empty_state_shares": {"Si": 0.0, "O": 0.39, "Hf": 0.61, "La": 0.0, "Ac": 0.0}, "threshold_shift_V": -0.299, "largest_force_left_eV_per_angstrom": 0.428, "dopants": {"Ac": {"effective_coordination_number": 5.32, "oxygen_bond_angstrom": 2.518, "share_of_its_oxygens_on_Si": 0.33, "share_of_its_oxygens_on_Hf": 0.56}, "La": {"effective_coordination_number": 5.1, "oxygen_bond_angstrom": 2.405, "share_of_its_oxygens_on_Si": 0.44, "share_of_its_oxygens_on_Hf": 0.56}}, "Si_O_Si_bridges": 42, "oxygens_on_one_Si": 12, "O_O_bonds": 0}, "structure_from_the_learned_potentials": {"cell_angstrom": [10.5, 10.5, 30.0], "elements": "Si Si O O Si O O Si O Si Si Si O O O O Si Si O O O O Si O O O O O Si O Si O O O O O Si O Si O Si O O O O O O O O O Si O Si Si Si Si O Si O O O O O Si Si O O O O O O Si O O O O O O Hf O O O O O Hf O O Hf O Hf O O Hf O O O Hf Hf O Hf Hf O O Hf O O O O Hf Hf O Hf Hf Hf O O O O Hf O O O O O O O Hf O Hf Hf O O Hf O O O O Hf Hf Hf O Hf O O O O La O O La O Ac Ac La La O O O O La O La O O", "tags": "10011110111001011101001010100101101010011100011111101000111000010011101011221221211222222111112112122221121222212121111222111111212221212121112211111111111111111111", "positions_angstrom": [[2.574, 9.096, 16.974], [10.06, 7.42, 6.547], [2.42, 7.739, 7.685], [3.772, 8.093, 9.986], [9.062, 7.787, 13.454], [0.587, 3.69, 9.594], [6.728, 5.97, 10.555], [6.4, 3.985, 7.093], [4.294, 1.627, 12.284], [2.988, 0.59, 12.173], [8.196, 2.3, 11.529], [7.18, 6.887, 6.241], [9.618, 8.591, 7.599], [1.382, 3.546, 13.298], [2.889, 2.609, 8.61], [0.904, 9.223, 10.186], [10.322, 3.585, 12.851], [7.693, 4.894, 9.782], [6.654, 5.325, 6.151], [10.255, 4.808, 11.796], [2.307, 5.9, 5.89], [6.117, 7.909, 5.51], [6.419, 6.42, 12.106], [0.992, 3.598, 7.084], [4.073, 4.232, 10.298], [8.722, 7.001, 5.681], [10.151, 8.038, 12.223], [6.251, 1.048, 8.657], [8.091, 9.01, 7.964], [6.098, 5.146, 13.066], [3.432, 8.661, 8.536], [2.158, 0.896, 10.804], [2.045, 0.69, 13.432], [0.709, 1.144, 8.531], [7.838, 3.705, 10.881], [4.889, 4.062, 7.663], [0.037, 5.105, 10.224], [2.571, 5.163, 8.364], [4.986, 8.916, 6.135], [0.845, 6.522, 10.234], [1.572, 0.088, 9.517], [2.25, 7.638, 12.021], [0.806, 8.001, 5.643], [0.138, 6.085, 7.308], [6.625, 2.439, 6.512], [2.104, 10.443, 16.225], [8.252, 1.202, 10.376], [4.047, 8.549, 16.616], [9.67, 2.202, 12.231], [9.132, 5.566, 9.589], [3.743, 8.144, 11.59], [2.778, 10.134, 8.528], [0.866, 7.866, 11.147], [1.266, 2.675, 8.418], [3.678, 4.028, 8.73], [6.469, 0.862, 7.032], [4.978, 7.254, 12.145], [5.764, 0.89, 12.58], [7.004, 2.027, 12.644], [7.447, 4.266, 8.293], [7.717, 10.283, 6.976], [4.834, 8.659, 7.741], [3.55, 8.438, 5.448], [7.009, 0.296, 9.894], [1.484, 5.181, 7.138], [7.299, 7.582, 7.726], [8.527, 1.252, 16.048], [7.71, 9.408, 9.47], [7.648, 7.283, 12.758], [5.354, 0.035, 6.108], [3.776, 9.665, 12.107], [2.321, 7.546, 6.071], [2.479, 7.94, 20.884], [8.583, 4.493, 16.777], [3.657, 4.428, 24.5], [6.103, 7.922, 24.548], [8.036, 2.586, 18.684], [6.422, 6.171, 22.736], [7.539, 0.923, 23.016], [2.703, 6.32, 18.902], [3.702, 6.167, 22.54], [7.734, 1.055, 20.883], [10.324, 7.859, 20.722], [8.956, 9.67, 22.539], [7.54, 4.422, 23.022], [8.91, 7.923, 24.497], [3.656, 0.923, 24.491], [2.291, 7.92, 23.018], [6.098, 0.918, 24.541], [1.542, 4.388, 19.016], [7.739, 7.89, 20.853], [0.07, 2.985, 18.667], [9.107, 9.623, 20.304], [5.845, 4.569, 16.933], [8.904, 0.925, 24.492], [2.51, 9.409, 18.652], [1.098, 7.827, 19.122], [10.204, 6.17, 24.125], [7.368, 9.784, 18.99], [2.291, 4.422, 23.022], [4.956, 9.668, 24.12], [6.421, 2.673, 22.734], [1.176, 9.671, 22.738], [6.881, 4.455, 18.636], [10.188, 0.768, 20.316], [6.101, 4.418, 24.552], [1.464, 7.869, 16.91], [8.95, 2.676, 22.54], [4.953, 6.169, 24.128], [2.288, 0.922, 23.02], [3.701, 2.678, 22.541], [9.333, 5.988, 20.492], [7.542, 7.92, 23.021], [3.848, 2.515, 20.424], [1.172, 6.17, 22.731], [0.645, 2.47, 15.936], [3.039, 5.632, 14.567], [0.137, 6.055, 18.724], [9.368, 2.586, 20.419], [8.908, 4.428, 24.498], [3.704, 9.668, 22.535], [1.171, 2.671, 22.73], [4.904, 0.674, 20.163], [9.895, 8.835, 18.479], [2.92, 4.454, 20.752], [0.072, 4.376, 20.705], [9.473, 2.742, 17.002], [2.534, 0.958, 20.944], [10.203, 9.67, 24.127], [3.915, 6.389, 20.447], [0.853, 7.918, 24.548], [0.847, 0.922, 24.549], [4.953, 2.671, 24.126], [4.91, 8.255, 20.106], [0.851, 4.418, 24.548], [7.921, 4.4, 20.758], [3.66, 7.921, 24.49], [3.506, 9.757, 20.426], [10.202, 2.671, 24.124], [6.648, 7.805, 19.146], [2.845, 2.748, 18.764], [6.541, 1.168, 19.129], [6.427, 9.669, 22.728], [8.95, 6.173, 22.539], [6.09, 0.069, 11.198], [8.832, 9.15, 14.344], [3.785, 4.222, 12.652], [9.385, 3.879, 14.131], [5.785, 0.145, 13.976], [6.876, 3.79, 14.836], [8.027, 6.212, 18.867], [3.356, 2.144, 16.398], [0.133, 0.438, 14.711], [0.933, 5.072, 15.109], [9.15, 7.103, 16.888], [5.616, 1.055, 17.311], [9.66, 6.734, 14.546], [5.521, 5.925, 19.329], [6.977, 7.887, 17.106], [3.978, 6.136, 16.572], [5.614, 3.087, 19.574], [6.704, 10.017, 15.936], [2.143, 4.577, 17.034], [4.694, 3.154, 14.677]]}, "structure_after_r2SCAN": {"cell_angstrom": [10.5, 10.5, 30.0], "elements": "Si Si O O Si O O Si O Si Si Si O O O O Si Si O O O O Si O O O O O Si O Si O O O O O Si O Si O Si O O O O O O O O O Si O Si Si Si Si O Si O O O O O Si Si O O O O O O Si O O O O O O Hf O O O O O Hf O O Hf O Hf O O Hf O O O Hf Hf O Hf Hf O O Hf O O O O Hf Hf O Hf Hf Hf O O O O Hf O O O O O O O Hf O Hf Hf O O Hf O O O O Hf Hf Hf O Hf O O O O La O O La O Ac Ac La La O O O O La O La O O", "tags": "10011110111001011101001010100101101010011100011111101000111000010011101011221221211222222111112112122221121222212121111222111111212221212121112211111111111111111111", "positions_angstrom": [[2.771, 9.017, 16.476], [10.06, 7.42, 6.547], [2.42, 7.739, 7.685], [3.693, 8.062, 9.98], [8.964, 7.812, 13.238], [0.591, 3.69, 9.626], [6.664, 5.98, 10.421], [6.4, 3.985, 7.093], [4.372, 1.667, 11.975], [3.037, 0.696, 12.063], [8.268, 2.338, 11.504], [7.18, 6.887, 6.241], [9.618, 8.591, 7.599], [1.541, 3.768, 13.187], [2.889, 2.609, 8.61], [0.888, 9.198, 10.082], [10.448, 3.626, 12.966], [7.689, 4.909, 9.758], [6.654, 5.325, 6.151], [10.141, 4.793, 11.859], [2.307, 5.9, 5.89], [6.117, 7.909, 5.51], [6.387, 6.454, 11.97], [0.992, 3.598, 7.084], [4.17, 4.266, 10.222], [8.722, 7.001, 5.681], [10.119, 8.247, 12.124], [6.251, 1.048, 8.657], [8.091, 9.01, 7.964], [6.209, 5.195, 12.952], [3.432, 8.661, 8.536], [2.085, 0.9, 10.762], [2.195, 0.992, 13.347], [0.709, 1.144, 8.531], [7.863, 3.727, 10.856], [4.889, 4.062, 7.663], [-0.002, 5.078, 10.293], [2.571, 5.163, 8.364], [4.986, 8.916, 6.135], [0.838, 6.48, 10.316], [1.553, 0.081, 9.478], [2.187, 7.723, 12.048], [0.806, 8.001, 5.643], [0.138, 6.085, 7.308], [6.625, 2.439, 6.512], [2.187, 10.249, 15.67], [8.331, 1.234, 10.348], [4.308, 8.6, 16.223], [9.685, 2.27, 12.338], [9.136, 5.584, 9.6], [3.703, 8.18, 11.58], [2.778, 10.134, 8.528], [0.844, 7.902, 11.092], [1.266, 2.675, 8.418], [3.678, 4.028, 8.73], [6.469, 0.862, 7.032], [4.959, 7.291, 12.059], [5.77, 0.912, 12.431], [7.028, 2.008, 12.54], [7.447, 4.266, 8.293], [7.717, 10.283, 6.976], [4.834, 8.659, 7.741], [3.55, 8.438, 5.448], [7.081, 0.316, 9.866], [1.484, 5.181, 7.138], [7.299, 7.582, 7.726], [8.505, 1.4, 15.574], [7.786, 9.426, 9.467], [7.603, 7.411, 12.458], [5.354, 0.035, 6.108], [3.728, 9.717, 12.032], [2.321, 7.546, 6.071], [2.557, 7.931, 20.381], [8.418, 4.586, 16.548], [3.798, 4.429, 23.995], [6.244, 7.924, 24.042], [8.146, 2.565, 18.197], [6.563, 6.172, 22.23], [7.68, 0.924, 22.51], [2.799, 6.284, 18.404], [3.842, 6.169, 22.034], [7.886, 0.983, 20.372], [10.428, 7.858, 20.194], [9.097, 9.671, 22.033], [7.681, 4.423, 22.516], [9.051, 7.924, 23.991], [3.797, 0.925, 23.985], [2.432, 7.921, 22.512], [6.239, 0.919, 24.035], [1.644, 4.362, 18.473], [7.836, 8.004, 20.402], [0.104, 3.072, 18.115], [9.211, 9.642, 19.763], [5.791, 4.432, 16.633], [9.045, 0.926, 23.987], [2.616, 9.355, 18.134], [1.185, 7.809, 18.6], [10.345, 6.172, 23.619], [7.461, 9.757, 18.399], [2.432, 4.423, 22.516], [5.097, 9.67, 23.614], [6.562, 2.674, 22.228], [1.317, 9.672, 22.232], [7.016, 4.443, 18.241], [10.332, 0.762, 19.77], [6.242, 4.419, 24.046], [1.743, 7.72, 16.357], [9.091, 2.677, 22.034], [5.094, 6.17, 23.622], [2.429, 0.924, 22.515], [3.842, 2.68, 22.036], [9.508, 5.957, 20.017], [7.683, 7.921, 22.516], [3.95, 2.507, 19.917], [1.313, 6.171, 22.225], [0.726, 2.055, 15.659], [3.394, 5.918, 14.223], [0.216, 6.059, 18.192], [9.5, 2.566, 19.866], [9.049, 4.429, 23.992], [3.845, 9.669, 22.03], [1.312, 2.672, 22.225], [4.994, 0.642, 19.66], [10.026, 8.831, 17.928], [3.026, 4.448, 20.272], [0.219, 4.36, 20.21], [9.566, 2.856, 16.372], [2.636, 0.951, 20.444], [10.344, 9.671, 23.621], [3.978, 6.37, 19.963], [0.994, 7.92, 24.042], [0.988, 0.924, 24.044], [5.094, 2.672, 23.621], [4.978, 8.243, 19.671], [0.992, 4.42, 24.042], [8.064, 4.376, 20.277], [3.801, 7.923, 23.984], [3.583, 9.761, 19.924], [10.343, 2.672, 23.619], [6.707, 7.811, 18.767], [2.923, 2.756, 18.28], [6.64, 1.187, 18.648], [6.568, 9.67, 22.222], [9.091, 6.174, 22.034], [6.158, 0.014, 11.134], [8.669, 9.031, 14.289], [3.886, 4.275, 12.469], [9.687, 3.868, 14.378], [5.672, 0.126, 13.783], [6.852, 3.648, 14.696], [8.1, 6.26, 18.546], [3.19, 2.081, 15.844], [0.117, 0.263, 14.365], [1.296, 5.724, 14.704], [9.054, 6.984, 16.491], [5.702, 1.079, 16.885], [9.603, 6.671, 14.177], [5.595, 5.928, 18.882], [6.854, 7.652, 16.71], [4.292, 6.14, 16.313], [5.745, 3.054, 19.188], [6.581, 9.875, 15.674], [2.154, 4.575, 16.486], [4.735, 3.153, 14.299]]}, "run_times": ["melt and quench of 2 cells with the learned potential PET-MAD, 64 runs (164 atoms): 1,995 to 6,386 s each on 4 vCPUs (AMD EPYC, Intel Xeon).", "r²SCAN relaxation, 128 runs (164 atoms): 280 to 3,078 s each on 16 vCPUs (AMD EPYC, Intel Xeon).", "HSE06 single point, 4 runs (164 atoms): 790 to 1,304 s each on 16 vCPUs (AMD EPYC, Intel Xeon)."]}